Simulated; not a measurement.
{"formula": "Ni8Ge2Si", "space_group": "C2/m", "property": "optical response and colour of a metal", "method": {"name": "r²SCAN", "program": "dft", "known_error": "In our tests on 21 metals, its reflectance near 633 nm missed the measured one by 4 percentage points in the median, but by 19 to 28 in copper, TiN and AuAl₂, and in an earlier test by 38 in VN."}, "notes": ["The spectrum is that of independent particles, without local fields or spin–orbit coupling. The free electrons' damping isn't calculated, but taken as 0.1 eV. The transitions between bands are smeared by 0.1 eV, and their lifetimes, which would smooth peaks and dips, are left out.", "A reflectance is a flat surface's at normal incidence, and the colour is that of its mirror reflection in daylight. They and ε are means over polarisations. The film is free-standing and has that mean ε, and the sunlight is AM1.5G. The sphere is far smaller than the wavelength, and a value for a range is a mean over photon energy.", "The lowest plasmon is taken as the first energy at which ε₁ rises through zero with an ε₂ under 2, or under 5 if that zero is sharp. The strongest peak of energy loss can lie far higher. Over 8 eV ε₁ often grazes zero, so the plasmon can be many eV wide, and another zero could have counted. Its energy hasn't been tested against measurement."], "values": {"unscreened_plasma_energy_of_free_electrons_eV": 4.25, "least_unscreened_plasma_energy_over_polarisations_eV": 3.83, "polarisation_of_plasmon_and_onset": "in the direction in which the crystal conducts best", "lowest_plasmon_eV": 18.7, "interband_onset_eV": null, "reflectance_percent": {"450 nm": 47, "550 nm": 54, "633 nm": 58, "650 nm": 60}, "permittivity_at_633_nm": {"ε1": -5.9, "ε2": 15}, "interband_ε2": {"0.5 eV": 74, "0.75 eV": 47, "1 eV": 39, "1.25 eV": 28, "1.5 eV": 22, "2 eV": 15, "3 eV": 8.9, "5 eV": 9.1}, "plasmonic_quality_−ε1/ε2_at_633_nm": 0.38, "colour_CIELAB": {"L*": 78, "a*": 2, "b*": 7, "C*": 7}, "sunlight_absorbed_by_an_opaque_piece_percent": 39, "daylight_through_a_10_nm_film_percent": 31, "width_of_hyperbolic_range_eV": 0.0, "absorption_of_a_small_sphere_in_water_um2_per_um3": {"400 to 700 nm": 22, "700 to 1350 nm": 5.2}, "mean_interband_ε2_from_800_to_2500_nm": 39}, "structure": {"cell": {"a": 12.792, "b": 3.682, "c": 5.487, "beta": 108.06}, "sites": [["Ni", "4i", 0.0896, 0, 0.4508], ["Ni", "4i", 0.1695, 0, 0.9287], ["Ni", "4i", 0.3384, 0, 0.7739], ["Ni", "4i", 0.4693, 0, 0.239], ["Ge", "4i", 0.3004, 0, 0.3293], ["Si", "2a", 0, 0, 0]], "relaxed_in": "r²SCAN", "starting_structure": "a calculated one from the Alexandria database"}, "ground_state": {"method": "r²SCAN", "program": "dft", "energy_above_hull_meV_per_atom": 76, "magnetic_order": "none"}, "notes_on_the_results": {"notes": ["The free electrons' plasma energy is 4.25 eV (4.6 at 4° from c, 4.2 along b and 3.8 nearly perpendicular to the bc plane). The plasmon is given for light polarised in the direction in which the crystal conducts best. That polarisation's ε₁ first rises through zero at 3.16 eV, but with an ε₂ of 8.5 that is too damped to count as a plasmon. The lowest zero that is sharp, or has little loss, is the plasmon at 18.70 eV.", "Up to 8 eV, the mean ε₂ of the transitions between bands has a local peak of 9.3 at 5.1 eV. For light polarised in the direction in which the crystal conducts best, the ε₂ of the transitions between bands is already over 1 at 0.3 eV, the lowest energy that is looked at, so no onset is given. A clear window, in which it stays under 1 just above the plasmon, is looked for only where the plasmon lies under 5 eV.", "At 633 nm, depending on the polarisation, the reflectance runs from 55 to 61%, a contrast of 6 points.", "The absorption of a small sphere of it in water has no strong, clear peak between 0.5 and 5 eV. The sphere's plasmon needs ε₁ near −3.5 and a small ε₂.", "From 5.96 eV to 6.34 eV, ε₁ is negative for one polarisation and positive for another, and that is the widest of several such stretches. But to count as hyperbolic it has to be larger in size than ε₂ in both, and no such range is 0.05 eV wide. Within that stretch it comes nearest at 6.16 eV, where ε is −1.0 + 9.1i at 27° from c and 0.90 + 8.4i along b.", "The remaining notes are on the crystal's structure and ground state.", "Another structure of this formula, one from Alexandria in space group Immm, lies 29 meV per atom below the crystal."]}, "run_times": {"this_property": ["r²SCAN single point with independent-particle optics (11 atoms, 512 k-points, 256-point k-mesh for the optics, 171 bands, k·p interpolation between the k-points): 78 s on 16 vCPUs (Intel Xeon)."]}}